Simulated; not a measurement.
{"material": "amorphous Sb₄₆Se₅₄", "family": "infrared chalcogenide glasses", "design": {"base": "Se", "second": "Sb", "second_percent": 46, "third": null, "third_percent": 0, "fourth": null, "fourth_percent": 0}, "nominal_atomic_percent": {"Sb": 46.0, "Se": 54.0}, "method": "One cell of this glass, which learned potentials quenched from the melt and DFT then relaxed. One cell's values scatter about the glass's. The melts were cooled under a load, which was chosen to bring six trial glasses near their measured densities. So fast a quench leaves more disorder than a real glass has, and the composition may really crystallise or unmix. VASP then calculated the cells in r²SCAN+rVV10 at one k-point, without spin. A learned potential proposes how the ions follow a strain or a field, and directions in which it slides are pinned. That can leave one cell's modulus a fifth too high. The moduli are Voigt's averages, an upper bound. Neighbours are counted within 0.4 Å of the sum of their covalent radii but not across four-membered rings, and their means are over the atoms. The mean bond length averages each kind of bond's median. The formation energy is from the elements' crystals and molecules, with no correction. The electrons' responses are plain r²SCAN's. The spectrum is of independent electrons on a finer mesh, with the empty bands raised by HSE06's shift. Tauc's line is fitted where α is 100,000 to 400,000 per cm. The index is at 1550 nm, from that spectrum alone. The index leaves out the defects' absorption, below the Tauc gap or under 0.25 eV in r²SCAN. A nearly gapless cell's index can be a fifth from the others'.", "check_against_measurements": {"summary": "Against measurements on chalcogenide films and glasses, this method's mean error, and its root-mean-square error in a change, were: density 3% low and 4% (32 cases, and 1 with no value); Young's modulus 14% low and 20% (32 cases); index 7% high and 11% (18 cases); dielectric constant κ 4% high and 24% (8 cases, and 2 with no value); Tauc gap 22% low and 29% (27 cases). Over amorphous materials of all sorts, they were 1% high and 2% for 50 bond lengths, and 1% high and 13% for 53 coordination numbers. Between like materials the Tauc gap did no better than predicting no change. There were too few cases to judge dielectric constant κ. No formation energy or thermal conductivity was compared.", "properties": {"density": {"bar": "met", "least_change_taken_as_resolved": "10%"}, "Young's modulus": {"bar": "missed, with an error in a change of 20%, against a bar of 13% and 44% for predicting no change", "least_change_taken_as_resolved": "22%"}, "refractive index": {"bar": "missed, with an error in a change of 11%, against a bar of 3.5% and 22% for predicting no change", "least_change_taken_as_resolved": "13%"}, "mean bond length": {"bar": "missed, with an error in a change of 2.7% among films, against a bar of 2% and 22% for predicting no change", "least_change_taken_as_resolved": "4%"}, "mean coordination number": {"bar": "missed, with an error in a change of 13% (15% among films), against a bar of 10% and 69% for predicting no change", "least_change_taken_as_resolved": "17%"}}, "failed": {"Tauc gap, between like materials": "an error in a change of 29%, against a bar of 9% and 24% for predicting no change"}}, "atoms_in_the_cell": {"Sb": 46, "Se": 54}, "density_g_per_cm3": 5.279, "youngs_modulus_gpa": 17.524, "mean_coordination": 2.54, "mean_bond_length_angstrom": 2.673, "formation_energy_ev_per_atom": -0.155, "static_dielectric_constant": 24.624, "refractive_index": 3.554, "tauc_gap_ev": 1.095, "bulk_modulus_gpa": 15.514, "shear_modulus_gpa": 6.68, "electronic_dielectric_constant": 11.381, "hse06_gap_between_levels_at_gamma_ev": 1.25, "failures": [], "structure_from_the_learned_potential": {"cubic_cell_side_angstrom": 14.517, "positions_angstrom": {"Sb": [[9.064, 10.893, 9.009], [1.176, 6.472, 4.006], [1.894, 9.264, 11.26], [11.308, 9.516, 6.186], [11.841, 13.878, 5.892], [10.572, 3.046, 5.147], [14.068, 10.065, 0.904], [11.316, 11.109, 12.584], [2.02, 12.811, 11.207], [1.373, 11.296, 2.793], [1.251, 2.544, 12.268], [7.682, 2.644, 13.502], [12.21, 2.984, 2.32], [9.546, 0.09, 7.57], [8.905, 13.954, 11.508], [2.762, 12.833, 5.1], [5.087, 7.26, 7.388], [4.287, 7.186, 11.734], [8.854, 7.146, 8.121], [4.49, 0.697, 11.556], [13.559, 4.764, 6.687], [5.924, 12.23, 3.326], [4.25, 8.677, 1.653], [1.721, 2.01, 2.238], [9.533, 13.874, 1.771], [0.795, 11.357, 6.685], [7.108, 3.5, 7.908], [4.834, 10.875, 5.65], [5.302, 0.773, 1.608], [11.781, 2.67, 12.931], [5.572, 12.408, 9.129], [8.129, 10.89, 0.336], [0.441, 7.121, 8.985], [0.549, 0.486, 8.981], [10.981, 5.679, 2.335], [8.119, 2.415, 3.736], [3.565, 0.748, 6.403], [8.242, 7.776, 2.516], [11.049, 6.843, 11.883], [3.862, 4.061, 14.019], [13.334, 14.269, 0.88], [13.403, 3.731, 10.8], [4.994, 5.209, 3.919], [0.481, 6.449, 14.379], [9.952, 2.93, 7.967], [5.125, 5.423, 9.635]], "Se": [[13.317, 7.76, 12.819], [7.677, 5.413, 10.132], [6.792, 0.194, 13.864], [10.39, 4.903, 13.437], [4.633, 11.284, 1.29], [7.213, 8.464, 0.193], [0.331, 0.008, 3.062], [13.715, 3.591, 0.098], [13.944, 7.383, 6.559], [5.487, 6.041, 13.771], [10.038, 1.91, 1.118], [2.981, 5.616, 2.205], [11.818, 12.941, 2.519], [6.407, 12.726, 6.748], [10.74, 13.586, 9.691], [10.891, 5.608, 4.978], [3.727, 10.975, 11.925], [8.217, 10.987, 2.958], [5.439, 3.096, 11.986], [2.672, 9.19, 3.729], [8.359, 5.217, 2.08], [14.379, 12.301, 14.021], [13.85, 7.149, 2.259], [10.596, 9.995, 0.293], [1.671, 8.932, 14.352], [8.946, 10.537, 11.601], [6.192, 0.401, 9.608], [14.16, 0.611, 12.151], [3.691, 2.011, 3.971], [0.122, 4.053, 4.384], [9.137, 2.037, 11.33], [13.426, 12.892, 7.814], [11.863, 5.641, 9.732], [3.537, 5.512, 6.014], [8.902, 8.721, 5.837], [1.078, 1.41, 6.614], [10.199, 11.845, 5.859], [2.643, 8.547, 8.661], [12.947, 2.05, 8.876], [7.209, 8.867, 9.137], [13.951, 10.99, 4.502], [1.148, 4.739, 8.345], [2.143, 5.758, 11.875], [7.277, 5.738, 6.463], [10.807, 13.588, 13.286], [5.713, 3.31, 1.253], [3.042, 0.569, 0.369], [2.718, 2.115, 10.072], [8.818, 14.456, 4.249], [3.016, 12.889, 8.705], [0.177, 11.138, 10.534], [5.88, 7.871, 3.754], [6.414, 2.256, 5.669], [11.226, 9.475, 8.838]]}}, "structure_relaxed_by_dft": {"cubic_cell_side_angstrom": 14.586, "positions_angstrom": {"Sb": [[8.957, 10.935, 8.994], [1.462, 6.427, 4.278], [2.196, 9.725, 11.176], [11.203, 9.58, 6.123], [11.777, 13.962, 5.85], [10.645, 3.05, 5.237], [14.209, 9.322, 1.278], [11.332, 11.114, 12.649], [1.352, 13.06, 12.576], [1.394, 11.051, 2.786], [1.166, 2.424, 12.409], [7.689, 2.652, 13.391], [12.224, 2.915, 2.29], [9.445, 0.154, 7.53], [8.939, 13.981, 11.6], [2.78, 13.025, 5.06], [5.052, 7.026, 7.268], [4.347, 7.257, 11.773], [8.814, 7.168, 8.185], [4.15, 0.422, 11.284], [13.563, 4.948, 6.718], [5.739, 12.278, 3.22], [4.48, 8.487, 1.755], [1.849, 2.206, 2.053], [9.651, 13.963, 1.643], [0.787, 11.629, 6.694], [7.134, 3.45, 8.027], [4.762, 10.934, 5.61], [5.535, 0.943, 1.769], [11.908, 2.899, 12.885], [5.6, 12.306, 9.101], [7.987, 10.984, 0.264], [0.385, 7.491, 8.901], [0.526, 0.596, 8.977], [11.134, 5.664, 2.294], [8.178, 2.509, 3.806], [3.73, 0.318, 7.01], [8.367, 7.962, 2.565], [11.074, 6.956, 11.792], [4.028, 3.896, 13.974], [13.449, 14.47, 0.977], [13.695, 4.122, 10.904], [4.826, 4.455, 4.025], [0.654, 6.474, 13.89], [9.999, 2.964, 8.018], [5.094, 5.395, 9.688]], "Se": [[13.44, 7.823, 12.564], [7.636, 5.397, 10.2], [7.041, 0.232, 14.127], [10.478, 5.024, 13.432], [4.543, 11.158, 1.261], [7.199, 8.512, 0.214], [0.47, 0.239, 3.026], [13.727, 3.511, 0.143], [13.987, 7.559, 6.462], [5.537, 6.002, 13.73], [10.103, 1.954, 1.061], [3.038, 5.517, 2.338], [11.944, 13.109, 2.566], [6.343, 12.84, 6.681], [10.596, 13.572, 9.575], [10.976, 5.62, 4.97], [4.045, 11.271, 11.831], [8.144, 11.214, 2.862], [5.389, 2.827, 11.934], [2.838, 9.125, 3.877], [8.54, 5.403, 2.045], [14.39, 12.231, 14.559], [14.079, 7.114, 2.597], [10.496, 10.2, 0.344], [1.759, 8.81, 14.382], [8.952, 10.623, 11.613], [6.314, 0.161, 9.792], [14.19, 0.4, 12.074], [3.673, 2.024, 3.944], [0.094, 4.121, 4.488], [9.178, 1.986, 11.3], [13.391, 13.071, 7.775], [11.634, 5.662, 9.673], [3.54, 5.058, 6.232], [8.792, 8.726, 5.82], [1.366, 1.469, 6.703], [10.123, 11.925, 5.817], [2.661, 8.804, 8.572], [13.094, 2.288, 9.1], [7.105, 8.864, 9.127], [14.05, 10.977, 4.565], [1.058, 5.047, 8.447], [2.183, 5.802, 11.807], [7.291, 5.646, 6.509], [11.068, 13.671, 13.158], [5.918, 3.46, 1.193], [3.348, 0.757, 0.343], [2.581, 2.236, 10.112], [8.688, 14.549, 4.038], [3.088, 13.204, 8.997], [0.269, 11.524, 10.815], [6.073, 7.953, 3.771], [6.516, 2.123, 5.759], [11.116, 9.499, 8.772]]}}, "run_times": ["melt and quench on a learned NEP in LAMMPS, and an anneal on PET-MAD-S 1.6, 6 runs (100 atoms): 689 to 873 s each on 4 vCPUs (Intel Xeon).", "r²SCAN+rVV10 relaxation in VASP, 6 runs (100 atoms): 651 to 1,660 s each on 16 vCPUs (AMD EPYC, Intel Xeon).", "r²SCAN response to a field in VASP, 4 runs (100 atoms): 1,542 to 2,703 s each on 16 vCPUs (AMD EPYC).", "r²SCAN+rVV10 force constants in VASP, 4 runs (100 atoms): 620 to 738 s each on 16 vCPUs (AMD EPYC, Intel Xeon).", "r²SCAN+rVV10 elastic constants in VASP, 6 runs (100 atoms): 554 to 1,279 s each on 16 vCPUs (AMD EPYC).", "HSE06 levels in VASP, 4 runs (100 atoms): 169 to 247 s each on 16 vCPUs (AMD EPYC, Intel Xeon).", "r²SCAN optical spectrum in VASP, 4 runs (100 atoms): 412 to 584 s each on 16 vCPUs (AMD EPYC, Intel Xeon)."]}